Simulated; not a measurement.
{"formula": "GeSe", "space_group": "Pnma", "property": "doping limits", "method": {"name": "r²SCAN+rVV10 supercells of the charged native defects, at one k-point, corrected for their size, and set against HSE06's band edges, with the energies of some that come near setting a limit from a larger supercell of 96 atoms", "program": "VASP 6.6.1, with our DFT code for the band edges and the permittivity, and pydefect 0.10.1 for the correction", "known_error": "Where two crystals' limits differed by 0.75 eV or more, the one with the lower value had reached the higher measured carrier density in 26 of 26 p-type pairs, mostly against three oxides, and 36 of 47 n-type ones, and in wide gaps the limits can be too hopeful by 0.7 eV or more."}, "notes": ["The limits are from vacancies of Ge and Se; interstitial Ge and Se; the antisites Se on Ge and Ge on Se. Net charges are in brackets, with any spin. With its electrons paired, each is taken at its usual charges. Unpaired electrons are tried where one of those states has a level for them. A listed state needn't be the defect's stable one anywhere in the gap, and at a high charge may include carriers that the host traps beside it. The supercell has 48 atoms, and its images lie 9.9 Å apart. There, at one mean-value k-point, away from Γ, VASP relaxed 27 defect structures with PBEsol, and then, with r²SCAN+rVV10, each defect's best at each charge that it held. A relaxation stops, often at its first step in the second functional, once it is predicted to gain under 4 meV more in the first or 8 meV in the second, and that gain is counted. One that runs out of steps may have up to 50 meV left. The size correction (after Kumagai and Oba) uses a static permittivity of 17 to 22 by axis.", "A limit is the Fermi level at which the first of these native defects costs nothing, and says nothing of whether a dopant dissolves or is shallow.", "The remaining notes are on the crystal's structure and ground state.", "A real form can lie above another if it is made at high pressure or temperature. DFT can also misrank two forms, as r²SCAN puts rutile above anatase, and hcp Co above bcc."], "caution": "The crystal's structure or ground state is in some doubt; see the notes after the results.", "structure": {"cell": {"a": 10.957, "b": 3.798, "c": 4.547}, "sites": [["Ge", "4c", 0.1242, 0.25, 0.1164], ["Se", "4c", 0.3518, 0.25, 0.9896]], "relaxed_in": "r²SCAN+rVV10", "starting_structure": "a measured one from the Crystallography Open Database"}, "values": {"host_band_gap_eV": 1.36, "p_type_limit_above_valence_band_eV": null, "n_type_limit_below_conduction_band_eV": 0.45, "growth_for_these_limits": "the only one that competing phases leave"}, "ground_state": {"method": "r²SCAN+rVV10", "program": "our DFT code", "energy_above_hull_meV_per_atom": 29, "magnetic_order": "none"}, "notes_on_the_results": {"notes": ["Aligned by the mean electrostatic potential, HSE06's valence-band top lies 0.13 eV below r²SCAN+rVV10's, and its conduction-band bottom 0.20 eV above r²SCAN+rVV10's, whose gap is 1.02 eV with the supercell's settings. The chemical potentials are bounded by the crystal's competing phases, calculated in our DFT code with r²SCAN+rVV10 at 0 K. Any lower form of its own formula is ignored. These energies put the crystal 13 meV per atom above its competing phases of other formulas, which is within the functional's error, so it is taken as level with them, which narrows the chemical potentials' range or fixes them.", "With r²SCAN+rVV10, VASP also relaxed the defects that come within 0.2 eV of setting the n-type limit in a larger supercell, of 96 atoms whose images lie 14.2 Å apart, and corrected them likewise. That changed their energies by −0.02 eV for the Ge vacancy (2−). The results include those changes, while the structures and the other defects' energies are the first cell's. The first cell alone gave an n-type limit of 0.44 eV. In our tests, doubling the cell once more moved such defects' pinning levels by 0.03 eV on average, either way, and by 0.16 at most.", "p-type limit: not settled, since the whole cell rearranged around one form of interstitial Ge (4+), one form of interstitial Ge (2+) and interstitial Ge (3+), which might pin first. The structures that did settle put it at −0.41 eV or more, counted from the valence-band top into the gap. Only with the Fermi level at that value would interstitial Ge (4+) cost nothing. This is with chemical potentials, counted from the elements at 0 K, of 0.00 eV for Ge and −0.45 eV for Se, in equilibrium with elemental Ge and solid GeSe₂ from the Materials Project.", "In that growth, with the Fermi level at the valence-band top, the formation energies, in the order in which the donors would pin it, are 1.65 eV for interstitial Ge (4+), 0.96 eV for interstitial Ge (2+), 1.09 eV for the Se vacancy (2+), 1.79 eV for Se on Ge (2+), 1.50 eV for the Se vacancy (+, spin 1/2), 1.81 eV for Se on Ge (+, spin 1/2) and 2.02 eV for interstitial Ge (+, spin 1/2). Where a defect costs more at a greater charge, by these energies it never takes that charge with the Fermi level in the gap. Interstitial Ge (4+) has 3 Se at 2.38 to 2.43 Å and 1 Ge at 2.50 Å, and 2 Ge atoms have moved 1.0 to 1.2 Å away from it.", "n-type limit: 0.45 eV, counted from the conduction-band bottom into the gap. With the Fermi level there, the Ge vacancy (2−) costs nothing. This is in the same growth.", "In that growth, with the Fermi level at the conduction-band bottom, the formation energies, in the order in which the acceptors would pin it, are −0.90 eV for the Ge vacancy (2−), 0.19 eV for Ge on Se (2−), 0.16 eV for the Ge vacancy (−, spin 1/2), 0.83 eV for the Se vacancy (2−), 1.52 eV for interstitial Se (2−), 1.10 eV for Ge on Se (−, spin 1/2) and 1.23 eV for the Se vacancy (−, spin 1/2). For a lower form of interstitial Se (2−) and interstitial Se (−) there is only a rough estimate from PBEsol, by which each would pin the Fermi level later. Around the Ge vacancy (2−), its 3 nearest Se (at first 2.56 Å away) move by up to 0.1 Å outwards and 0.3 Å inwards.", "A hole or an electron in a wide orbital that is made of a band's own states is taken to move with that band's edge from r²SCAN to HSE06. The formation energies above include that change, which is 0.20 eV for interstitial Ge (+, spin 1/2), 0.13 eV for the Ge vacancy (−, spin 1/2) and 0.13 eV for Ge on Se (−, spin 1/2).", "The remaining notes are on the crystal's structure and ground state.", "The crystal lies 29 meV per atom above another structure of this formula, one from Alexandria in space group R-3m.", "At its size, the gap in r²SCAN+rVV10 is typically 20 to 40% too narrow, by our tests, and can be under half the real one."]}, "run_times": {"this_property": ["Our DFT code, r²SCAN single point, 2 runs (8 atoms): 8 s (60 k-points) and 13 s (210 k-points) on 4 vCPUs (AMD EPYC).", "Our DFT code, r²SCAN single point with band energies, 3 runs (8 atoms): from 5 s (120 k-points, bands at 4 k-points) to 14 s (60 k-points, bands at 84 k-points) on 4 vCPUs (AMD EPYC), summing to 28 s.", "Our DFT code, HSE06 single point with band energies (8 atoms, 108 k-points, bands at 6 k-points): 1.9 min on 16 vCPUs (AMD EPYC).", "Our DFT code, r²SCAN DFPT Γ-point phonons, permittivity and Born charges with their ground state (8 atoms, 120 k-points, 576-point k-mesh for the density and further k-points of its own for the field's response): 93 s on 16 vCPUs (AMD EPYC).", "pydefect, finite-size charge corrections, 42 runs: 2 to 3 s each on 4 vCPUs (AMD EPYC), summing to 1.8 min.", "Its runs, timed or not, include those on the perfect crystal, and any on an element, but not those behind its hull of competing phases."]}}